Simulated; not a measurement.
{"formula": "Rb2LiRhBr6", "space_group": "P-3m1", "property": "relaxed structure and formation energy", "method": {"name": "r²SCAN+rVV10", "program": "dft"}, "notes": ["The hull is built from a list of measured and predicted phases of these elements, in the same method. Most of those were relaxed by a learned potential and then loosely by DFT, which in a few left the potential's cell as it was.", "In our tests the cohesive energies of 22 transition metals missed by 0.4 eV per atom on average, and a compound carries its elements' errors in proportion.", "The formation energy is relative to bcc Rb, bcc Li, fcc Rh and solid Br₂.", "In our tests on compounds of Rh, Ir, Pd, Pt or Au with oxygen or a halogen, the gap in r²SCAN+rVV10 was typically 30 to 50% narrower than HSE06's, which may itself be too wide."], "structure": {"cell": {"a": 7.266, "c": 6.295}, "sites": [["Rb", "2d", "1/3", "2/3", 0.2701], ["Li", "1a", 0, 0, 0], ["Rh", "1b", 0, 0, 0.5], ["Br", "6i", 0.1623, 0.8377, 0.7295]], "relaxed_in": "r²SCAN+rVV10", "before_relaxation": {"source": "a calculated one, made by putting other elements into a structure from the Materials Project or the Crystallography Open Database and relaxing it with the learned potential PET-OMat", "space_group": "P-3m1", "cell": {"a": 7.543, "c": 6.58}, "sites": [["Rb", "2d", "1/3", "2/3", 0.3046], ["Li", "1a", 0, 0, 0], ["Rh", "1b", 0, 0, 0.5], ["Br", "6i", 0.1558, 0.8442, 0.726]]}}, "values": {"formation_energy_eV_per_atom": -1.398, "energy_above_hull_meV_per_atom": 6, "cohesive_energy_eV_per_atom": 3.2, "band_gap_eV": 1.66, "gap_is_direct": false, "least_direct_gap_eV": 1.7, "density_g_per_cm3": 4.39, "volume_Å3_per_atom": 28.78, "magnetic_order": "none", "dimensions_of_bonding": 3, "is_polar": false, "nearest_neighbours_Å": {"Rh–Br": 2.5, "Li–Br": 2.66, "Rb–Br": 3.61}, "neighbours": {"Rb": "12 Br (3 at 3.61, 6 at 3.63 and 3 at 4.03 Å) [RbBr₁₂ anticuboctahedron]", "Li": "6 Br at 2.66 Å [LiBr₆ octahedron, angles 83 to 97°]", "Rh": "6 Br at 2.50 Å [RhBr₆ octahedron]", "Br": "1 Rh at 2.50 Å, 1 Li at 2.66 Å and 4 Rb (1 at 3.61, 2 at 3.63 and 1 at 4.03 Å)"}, "shortest_distances_of_other_pairs_Å": {"Li–Rh": 3.15}, "lowest_mixture_of_other_formulas": [{"formula": "Rb3Rh2Br9", "space_group": "P6_3/mmc", "share_of_atoms": 0.7, "formation_energy_eV_per_atom": -1.204, "structure_is_by_analogy": true}, {"formula": "LiBr", "space_group": "Fm-3m", "share_of_atoms": 0.15, "formation_energy_eV_per_atom": -1.736, "structure_is_from": "the Materials Project"}, {"formula": "Rb2LiBr3", "space_group": "Pnma", "share_of_atoms": 0.15, "formation_energy_eV_per_atom": -1.908, "structure_is_from": "Alexandria"}], "energy_above_that_mixture_meV_per_atom": -9}, "notes_on_the_results": {"notes": ["DFT reaches this structure both by itself and after a learned potential has taken the relaxation's first steps. No distortion of lower symmetry was looked for, except any that an order of spins or orbitals brings, so the crystal may be unstable against one.", "Through its 6 Br, Li shares faces with 2 Rh. Through its 6 Br, Rh shares faces with 2 Li. That count leaves out Rb.", "The crystal lies 6 meV per atom above another structure of this formula, one from our own calculations in space group Pnnm. That structure has a formation energy of −1.404 eV per atom and 28.5 Å³ per atom, and is listed with 20 atoms in its primitive cell. On its own mesh of k-points, that structure's gap is 1.8 eV in r²SCAN+rVV10.", "The relaxed crystal is itself among the listed phases, one built by analogy with a form of Rb₂LiRhCl₆.", "No moments survive from a start with parallel spins.", "The band gap is indirect, from M to L. The least direct gap lies at L."], "on_the_method": {"known_error": "On compounds with a large volume per atom in our tests, it missed measured formation enthalpies by 0.06 eV per atom and volumes by 1.7% on average. Its competing phases and elements may have used any of our builds. Put on one zero, their energies agreed within 0.13 meV per atom in nine of ten, but about one magnetic run in fifty ended in another state."}}, "run_times": {"relaxation_and_ground_state": ["r²SCAN+rVV10 single point, 3 runs (10 atoms): from 7 s (36 k-points, spin-polarised) to 11 s (150 k-points) on 4 vCPUs (Intel Xeon), summing to 28 s.", "r²SCAN+rVV10 relaxation, 2 runs (10 atoms, 5 steps): 8 s (3×3×3 k-mesh) and 11 s (36 k-points) on 4 vCPUs (Intel Xeon).", "r²SCAN+rVV10 single point with band energies, 3 runs (10 atoms, 48 k-points): from 11 s (bands at 41 k-points) to 17 s (bands at 11 k-points) on 4 vCPUs (Intel Xeon), summing to 40 s.", "Together these used 5.8 vCPU-minutes."]}}